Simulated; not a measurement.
{"formula": "NaUSb2S6", "space_group": "R3", "property": "effective masses", "method": {"name": "r²SCAN+rVV10 without spin–orbit coupling or phonons, as the bare bands' conductivity masses, averaged over each edge's carriers at 300 K", "program": "The DFT code and BoltzTraP2 26.3.1"}, "notes": ["A carrier's mass is the harmonic mean over directions.", "The distance to the next band is the least at one k-point, among the states within 0.1 eV of the edge.", "A density-of-states mass is that of one band with both spins which would hold as many carriers.", "The moments are held in their order, which a real crystal may have lost at 300 K. Another order, even of nearly the same energy, can halve or double a heavy mass.", "In reality an actinide's 5f bands are much changed by spin–orbit coupling and by correlation, which are left out, so the figures for any edge that is made of them are only a rough guide.", "Coordinates of k are in the reciprocal axes of the conventional cell.", "The remaining notes are on the crystal's structure and ground state.", "A partly filled 5f shell has several states in r²SCAN, and a calculation can end in one that is up to 0.1 eV per atom above the lowest, with another gap and another ranking of the magnetic orders.", "The ground state's moments on uranium are the spins alone, without the orbital moments that spin–orbit coupling brings. The real moments on uranium, and their order, may be quite different, or they may vanish.", "r²SCAN puts the filled 5f levels of uranium too high and the empty ones too low, so the real gap may be much wider than r²SCAN's.", "With spin–orbit coupling a gap in r²SCAN+rVV10 is usually too narrow, so it needn't be nearer the real one than the gap without.", "r²SCAN+rVV10 can choose the wrong magnetic order, or give one to a crystal that really has none."], "caution": "Some of these results are doubtful; see the notes after them.", "values": {"electron_mass_mₑ": 7.9, "electron_masses_by_direction_mₑ": {"in the ab plane": 6.6, "along c": 13}, "electron_density_of_states_mass_mₑ": 6.8, "effective_density_of_conduction_states_at_300_K_per_cm3": 4.5e+20, "conduction_bottom_at": "zone-boundary point k = (0.5, 0, 0.5)", "distance_to_the_next_conduction_band_of_its_spin_eV": 0.02, "distance_to_the_conduction_bottom_of_the_other_spin_eV": 0.24, "hole_mass_mₑ": 19, "hole_masses_by_direction_mₑ": {"in the ab plane": 14, "along c": 50}, "hole_density_of_states_mass_mₑ": 6.3, "effective_density_of_valence_states_at_300_K_per_cm3": 4e+20, "valence_top_at": "Γ", "distance_to_the_next_valence_band_of_its_spin_eV": 0.07, "distance_to_the_valence_top_of_the_other_spin_eV": 0.03}, "structure": {"cell": {"a": 7.02, "c": 18.357}, "sites": [["Na", "3a", 0, 0, 0], ["U", "3a", 0, 0, 0.4839], ["Sb", "3a", 0, 0, 0.302], ["Sb", "3a", 0, 0, 0.8092], ["S", "9b", 0.0005, 0.2835, 0.3897], ["S", "9b", 0.0541, 0.7059, 0.5556]], "relaxed_in": "r²SCAN+rVV10", "starting_structure": "a calculated one from the Alexandria database"}, "ground_state": {"method": "r²SCAN+rVV10", "program": "dft", "energy_above_hull_meV_per_atom": 83, "magnetic_order": "ferromagnetic", "kind_of_order_is_decided_in_this_method": false}, "notes_on_the_results": {"notes": ["The remaining notes are on the crystal's structure and ground state.", "The magnetic order is undecided, since the lowest states are too close to rank with confidence. The spins lie 7.0 Å or more apart and hardly couple, so they would be paramagnetic at all but the lowest temperatures.", "The gap depends on the order: in r²SCAN+rVV10 and on the same k-points, another state, with opposed spins and no net moment, has a gap that is 0.06 eV wider."], "on_the_method": {"known_error": "We have no test on magnets or on bands as narrow as its electrons' and holes', whose masses depend strongly on the functional, and whose real carriers often hop as small polarons."}}, "run_times": {"this_property": ["r²SCAN+rVV10 single point with band energies, 5 runs (10 atoms, 200 k-points, spin-polarised): from 15 s (bands at 28 k-points) to 1.7 min (bands at 320 k-points) on 16 vCPUs, summing to 4.7 min.", "BoltzTraP2, band interpolation and Boltzmann transport (10 atoms, 13 bands, 319 irreducible k-points): 6 s on 4 vCPUs (AMD EPYC).", "Together these used 75 vCPU-minutes."]}}